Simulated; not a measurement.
{"formula": "CrVMoO7", "space_group": "P-1", "property": "magnetocrystalline anisotropy and orbital moments", "method": {"name": "r²SCAN with spin–orbit coupling, in the projected form, by second variation", "program": "dft", "known_error": "On insulators with first-row d³ or high-spin d⁵ ions in our tests, it missed the measured anisotropy by up to 0.35 meV per magnetic atom. On eight of those in the DFT code, second variation missed by up to 0.13 meV, which was half of that crystal's measured value, and gave the wrong sign for one with a tiny anisotropy. r²SCAN has no unique form for spins that can tilt. On 60 random magnets with small cells, in the DFT code but with older PAW data and coarser k-meshes, the spin–orbit part in its multicollinear form, which we trust less, differed from the projected form's by a median of 21%, and had the other sign for 6. In the projected form, second variation came within 10% of self-consistent runs for 56 of the 58 of those that had both."}, "notes": ["Spin–orbit coupling is added to the collinear state by second variation. In r²SCAN the spin moments within atomic spheres are Cr ±2.30 μB. This calculation leaves out the U, so its moments and gap differ from the ground state's. Without spin–orbit coupling, and on a rough k-mesh, the gap is about 2.2 eV.", "The anisotropy is for 0 K, and includes the dipolar energy. We haven't tested the orbital moments against measurements.", "The remaining notes are on the crystal's structure and ground state.", "In our tests on oxides, the gap in r²SCAN with a U missed measured ones by 0.5 eV on average, and was about as often too wide as too narrow.", "r²SCAN+U can choose the wrong magnetic order, or give one to a crystal that really has none."], "values": {"anisotropy_constant_MJ_per_m3": 0.033, "anisotropy_energy_meV_per_magnetic_atom": 0.029, "easy_axis": "[−0.16 1 0.39]", "hard_axis": "[1 0.03 −0.12]", "direction_is_clear_of_the_known_error": false, "orbital_moments_μB": {"spins along [−0.16 1 0.39]": {"Cr": -0.029}, "spins along [0.43 −0.69 1]": {"Cr": -0.028}}}, "structure": {"cell": {"a": 5.522, "b": 6.608, "c": 7.867, "alpha": 83.85, "beta": 90.49, "gamma": 78.25}, "sites": [["Cr", "2i", 0.1732, 0.3124, 0.0951], ["V", "2i", 0.3112, 0.7604, 0.164], ["Mo", "2i", 0.2875, 0.7898, 0.6091], ["O", "2i", 0.0591, 0.6822, 0.7181], ["O", "2i", 0.108, 0.6234, 0.0745], ["O", "2i", 0.2062, 0.0123, 0.1119], ["O", "2i", 0.2092, 0.0539, 0.5972], ["O", "2i", 0.3366, 0.7034, 0.3926], ["O", "2i", 0.4105, 0.3093, 0.9149], ["O", "2i", 0.437, 0.2911, 0.2649]], "relaxed_in": "r²SCAN+U (U = 1 eV on Cr, 1 eV on V and 2.7 eV on Mo)", "starting_structure": "a measured one from the Crystallography Open Database"}, "ground_state": {"method": "r²SCAN+U", "program": "dft", "energy_above_hull_meV_per_atom": 5, "magnetic_order": "antiferromagnetic"}, "notes_on_the_results": {"notes": ["In the calculated order, spins are parallel out to 3.04 Å, and opposed in all of the Cr–Cr pairs at 4.93 Å and in none at 5.24 Å. The real crystal's pattern can be another.", "The easiest direction comes out as [−0.16 1 0.39]. Spins along [0.43 −0.69 1] cost 0.0289 meV per magnetic atom more, and along [1 0.03 −0.12], the hardest, 0.0608. The barrier between the first two is K = 0.0331 MJ/m³. K is less than semilocal functionals usually miss by in an insulator, so which direction is easier isn't settled.", "In meV per magnetic atom, the energy along [0.43 −0.69 1] less that along [−0.16 1 0.39] is made of +0.0365 from spin–orbit coupling in second variation and −0.0076 from the dipolar fields between the atoms (without a sample's shape). Half the change in each element's spin–orbit energy is Cr +0.0247, V −0.0067, Mo +0.0184, O +0.0003. That splits what two elements cause together equally between them, and would add up to the first part if second order were exact.", "Orbital moments are means over a site's atoms, projected on orthogonalised (Löwdin) atomic orbitals, in second variation, and positive where parallel to the atom's spin.", "The dipolar part is summed over the spin density of the run without spin–orbit coupling. It leaves out each atom's field on itself, taking an atom to be all the points that lie nearest to it. With touching spheres as the atoms, it would be −0.0060 meV per magnetic atom, in place of −0.0076.", "In its projected form, r²SCAN sees the spin density only along the direction that is being tested, so a tilt of the spins away from that direction has no exchange field.", "The finest k-mesh has 192 points, with a smearing of 0.05 eV. The directions are compared by their free energies at that smearing. The PAW data and the cutoff, of 594 eV, are the defaults of the DFT code."]}, "run_times": {"this_property": ["r²SCAN single point (40 atoms, 24 k-points, spin-polarised): 27 s on 8 vCPUs (Intel Xeon).", "NumPy and SciPy, dipolar sum over the spin density: 21 s on 8 vCPUs (Intel Xeon).", "r²SCAN single point with force-theorem magnetic anisotropy, continued from the converged state, 2 runs (40 atoms, 24 k-points, spin-polarised): 2.4 min and 7.5 min (192-point k-mesh for the non-self-consistent bands) on 8 vCPUs (Intel Xeon).", "Together these used 86 vCPU-minutes."]}}